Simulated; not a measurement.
{"formula": "ErIrGe2", "space_group": "Immm", "property": "surface energy and work function", "of": {"face": "(1 0 3)", "termination": "ErGe2, with 2 Ge at 0.40 Å beneath it as cut"}, "method": {"name": "r²SCAN on a slab", "program": "our DFT code", "known_error": "In our r²SCAN tests, work functions were 0.2 eV too low on average and up to 0.7 (37 faces of 16 crystals), and five elements' mean surface energies within 21% of measurement; compounds' are untested."}, "notes": ["The surface stress is rough: in our test on one face of a metal, it went from 0.8 to 1.9 N/m with the mesh and the thickness.", "The cut breaks 20.0 Er–Ge (2.91 to 3.37 Å), 8.9 Er–Ir (3.14 to 3.21 Å), 4.4 Ir–Ge (2.45 Å) and 2.2 Ge–Ge (2.45 to 2.47 Å) bonds per nm², for the two new faces together.", "The slab is bare and stoichiometric. A learned potential (PET-OMat) chose its cut and starting positions, from which r²SCAN relaxed it, with its middle held. A reconstruction may have been missed, and no other thickness was tried.", "The values leave out spin–orbit coupling.", "The remaining notes are on the crystal's structure and ground state.", "Er is calculated as trivalent, with its 4f electrons held in the core, so their moment and levels are left out. Its PAW file is pslibrary's, regenerated with an added f projector that was set by agreement with VASP.", "The ground state's values with spin–orbit coupling are our DFT code's without it, plus the changes that VASP finds in r²SCAN, since our DFT code can't add it with our PAW files that hold 4f electrons in the core."], "structure": {"cell": {"a": 4.221, "b": 8.801, "c": 16.029}, "sites": [["Er", "4g", 0, 0.2394, 0], ["Er", "4i", 0, 0, 0.2052], ["Ir", "8l", 0, 0.249, 0.3552], ["Ge", "4i", 0, 0, 0.423], ["Ge", "4j", 0.5, 0, 0.0763], ["Ge", "8l", 0, 0.3467, 0.2019]], "relaxed_in": "r²SCAN", "starting_structure": "a measured one from the Crystallography Open Database", "slab": {"atoms": 64, "thickness_A": 13.2, "surface_cell": {"a": 8.8, "b": 11.12, "gamma": 113.3}}}, "values": {"surface_energy_J_per_m2": 1.2, "work_function_eV": 4.07, "tensile_surface_stress_averaged_over_directions_N_per_m": 1.9, "outer_atoms_move_out_from_slab_middle_A": {"Er": -0.2, "Ge": -0.03}}, "ground_state": {"method": "r²SCAN", "program": "our DFT code", "energy_above_hull_meV_per_atom": 0, "magnetic_order_without_4f_moments": "none"}, "run_times": {"this_property": ["The learned potential PET-OMat, first guess at the structure, which DFT may not use (16 atoms): 7 s on 4 vCPUs (Intel Xeon).", "The learned potential PET-OMat, screening and relaxations of candidate slabs, 3 runs (at most 112 atoms): from 54 s (1 face) to 4.3 min (14 faces) on 16 vCPUs (Intel Xeon), summing to 6.2 min.", "Our DFT code, r²SCAN relaxation in a fixed cell (64 atoms, 25 k-points, cell with vacuum, 6 steps): 2.3 min on 16 vCPUs (AMD EPYC).", "Our DFT code, r²SCAN relaxation in a fixed cell (32 atoms, 45 k-points, cell with vacuum, 6 steps): 3.8 min on 4 vCPUs (Intel Xeon Platinum 8488C).", "Our DFT code, r²SCAN relaxation in a fixed cell (64 atoms, 25 k-points, cell with vacuum, 6 steps): 7 s on one H100 GPU.", "Our DFT code, r²SCAN single point, 2 runs: 75 s (64 atoms, 49 k-points, cell with vacuum) and 1.9 min (32 atoms, 441 k-points) on 16 vCPUs (AMD EPYC).", "Our DFT code, r²SCAN single point, 2 runs: 4 s (16 atoms, 980 k-points) and 5 s (32 atoms, 91 k-points, cell with vacuum) on one H100 GPU.", "Our DFT code, r²SCAN single point, 2 runs: 5.5 min (64 atoms, 49 k-points, cell with vacuum) and 9.4 min (16 atoms, 819 k-points) on 4 vCPUs (Intel Xeon).", "Our DFT code, r²SCAN relaxation in a fixed cell (80 atoms, 15 k-points, cell with vacuum, 7 steps): 91 s on 16 vCPUs (AMD EPYC).", "Our DFT code, r²SCAN single point, 2 runs: 89 s (16 atoms, 868 k-points) and 3.2 min (80 atoms, 28 k-points, cell with vacuum) on 16 vCPUs.", "Together these used 6.0 vCPU-hours and 16 s of an H100.", "These runs were for 4 cuts of its faces together."]}}